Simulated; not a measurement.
{"material": "Au(001) on W₂C(101) (ζ-Fe₂N structure)", "family": "metal films on conducting carbides and nitrides", "design": {"metal": "Au(001)", "substrate": "W2C(101)"}, "interface": "Au(001) on W₂C(101) (ζ-Fe₂N structure)", "metal_structure": "fcc", "model": "A clean film on a clean face, at 0 K. It is strained to a common cell with at least six of its atoms to a layer, and never to a smaller one or a multiple of that, even where the two lattices match, so it usually meets the face at many different sites. The work of adhesion is the work to part them, or twice the metal's surface energy if that is less. The contact angle follows from it by the Young–Dupré equation.", "method": "r²SCAN+rVV10 with PAW at 450 eV, in the DFT code. The learned potential PET-MAD searched for the face's reconstruction and the film's placing, and DFT relaxed the lowest that it found, with the ceramic's lower half held and the film's outer layers rigid. There is no dipole correction. Each material's crystal and surface energy, and an insulator's band edges, were calculated once beforehand, and aren't among this design's timed runs.", "check_against_measurements": {"summary": "The work of adhesion was compared with published wetting, mostly read at second hand (Samsonov 1980, Xiao 1996, Nicholas 1998, Frage 2002, and others). Nearly all is of liquid drops, whose works were divided by 0.78, the median ratio of the liquids' measured tensions to the calculated surface energies. Only six pairs on these crystals were scored, too few for a verdict. Changes between Ag, Cu, Co and Ni on TiN were 0.89 J/m² off, against 1.68 for predicting none. The one change of substrate was 2.7 J/m² off, against a single doubtful angle for Co on ZrN, so the least change is supported only for a change of metal. On TiN and TiC, Ag, Cu, Co and Sn came out 0.5 to 1.2 J/m² too high. Pairs that reacted in the laboratory or were disputed were left out, though some are allowed here, such as Co on TiC. The angle was not scored, and the height is unchecked. Those six are all on the rock salt structure. Two that were found later, Cu on Mo₂C and Ag on Ti₂SnC, were missed by 0.1 and 0.2 J/m². The second was calculated to wet fully, so its value is just twice silver's surface energy. The other structures are unchecked, as are films of Sb, Bi and compounds.", "properties": {"work of adhesion": {"bar": "missed, with an error in a change of 1.30 J/m² where at most 0.45 was allowed, on 4 independent changes where 8 were needed", "least_change_taken_as_resolved": "1.5 J/m²"}}}, "caution": "Some of these results are doubtful; see the notes after them.", "work_of_adhesion_J_per_m2": 2.79, "work_to_part_J_per_m2": 3.25, "work_to_part_before_sides_relax_J_per_m2": 3.73, "work_to_part_by_PET_MAD_J_per_m2": 2.51, "given_back_as_sides_relax_J_per_m2": {"film": 0.22, "ceramic": 0.25}, "contact_angle_degrees": 0, "metal_surface_energy_J_per_m2": 1.39, "ceramic_surface_energy_mean_of_both_faces_J_per_m2": 3.32, "first_layer_above_highest_ceramic_atom_angstrom": 1.89, "first_layer_to_nearest_ceramic_atom": {"Au–W": {"least_angstrom": 2.68, "mean_angstrom": 2.82, "film_atoms": 10, "film_atoms_near_the_least": 9, "near_means_within_angstrom": 0.35}, "Au–C": {"least_angstrom": 2.12, "mean_angstrom": 2.91, "film_atoms": 10, "film_atoms_near_the_least": 2, "near_means_within_angstrom": 0.35}}, "in_the_top_angstrom_of_a_cell_of_the_bare_face": "2 C and 4 W", "area_angstrom2": 85.1, "film_principal_strains": [0.0458, -0.0325], "angle_as_laid_between_film_shortest_in_plane_bond_and_face_shortest_repeat_degrees": 0.0, "k_mesh": [4, 2, 1], "crystals": ["W₂C is indexed in Pbcn, with a = 4.710 Å, b = 6.064 Å, c = 5.195 Å, as DFT relaxed it. It started from the Materials Project's entry mp-2034, which PET-MAD relaxed first."], "structure_relaxed_by_PET_MAD": {"cell_angstrom": [[0.0, 6.064, 0.0], [-14.025, 0.0, 0.0], [0.0, 0.0, 28.456]], "elements": ["W", "W", "W", "W", "C", "C", "C", "C", "W", "W", "W", "W", "W", "W", "W", "W", "C", "C", "C", "C", "W", "W", "W", "W", "W", "W", "W", "W", "C", "C", "C", "C", "W", "W", "W", "W", "W", "W", "W", "W", "C", "C", "C", "C", "W", "W", "W", "W", "W", "W", "W", "W", "C", "C", "C", "C", "W", "W", "W", "W", "W", "W", "W", "W", "C", "C", "C", "C", "W", "W", "W", "W", "Au", "Au", "Au", "Au", "Au", "Au", "Au", "Au", "Au", "Au", "Au", "Au", "Au", "Au", "Au", "Au", "Au", "Au", "Au", "Au", "Au", "Au", "Au", "Au", "Au", "Au", "Au", "Au", "Au", "Au", "Au", "Au", "Au", "Au", "Au", "Au", "Au", "Au", "Au", "Au"], "positions_angstrom": [[-6.372, 2.267, 5.741], [-13.385, 2.267, 5.741], [-6.339, 5.299, 5.764], [-13.352, 5.299, 5.764], [-1.356, 5.298, 5.712], [-8.369, 5.298, 5.712], [-4.879, 3.778, 5.5], [-11.891, 3.778, 5.5], [-3.344, 5.158, 6.175], [-10.357, 5.158, 6.175], [-3.362, 2.391, 6.168], [-10.374, 2.391, 6.168], [-1.201, 3.766, 7.194], [-8.213, 3.766, 7.194], [-1.197, 0.742, 7.227], [-8.21, 0.742, 7.227], [-3.292, 0.749, 7.456], [-10.305, 0.749, 7.456], [-8.389, 2.243, 5.686], [-1.377, 2.243, 5.686], [-5.376, 0.762, 7.699], [-12.389, 0.762, 7.699], [-5.358, 3.75, 7.8], [-12.371, 3.75, 7.8], [-3.115, 2.262, 8.934], [-10.128, 2.262, 8.934], [-3.112, 5.309, 8.939], [-10.125, 5.309, 8.939], [-1.658, 3.768, 9.224], [-8.67, 3.768, 9.224], [-5.175, 5.33, 9.216], [-12.188, 5.33, 9.216], [-0.227, 5.319, 9.477], [-7.24, 5.319, 9.477], [-0.185, 2.287, 9.523], [-7.198, 2.287, 9.523], [-5.059, 3.759, 10.657], [-12.079, 3.76, 10.663], [-4.995, 0.727, 10.736], [-12.003, 0.729, 10.717], [-0.083, 0.737, 10.943], [-7.096, 0.733, 10.956], [-3.599, 2.292, 11.027], [-10.604, 2.297, 11.014], [-2.176, 0.754, 11.256], [-9.188, 0.744, 11.256], [-2.121, 3.782, 11.286], [-9.129, 3.784, 11.29], [-7.005, 2.287, 12.384], [-13.983, 2.266, 12.388], [-6.952, 5.352, 12.512], [-13.943, 5.323, 12.451], [-2.007, 5.308, 12.76], [-9.038, 5.313, 12.779], [-5.531, 3.786, 12.701], [-12.536, 3.769, 12.757], [-4.096, 5.33, 12.94], [-11.124, 5.336, 12.92], [-4.015, 2.348, 13.109], [-11.02, 2.338, 13.072], [-1.744, 3.692, 14.085], [-8.863, 3.676, 14.113], [-1.881, 0.846, 14.094], [-8.977, 0.853, 14.147], [-0.368, 2.204, 14.576], [-7.473, 2.198, 14.625], [-3.923, 0.726, 14.446], [-11.012, 0.723, 14.402], [-5.949, 0.747, 14.565], [-12.986, 0.641, 14.661], [-6.107, 3.712, 14.656], [-13.11, 3.837, 14.735], [-23.03, 5.232, 16.388], [-20.194, 5.319, 16.813], [-17.503, 6.769, 16.559], [-14.972, 5.324, 16.294], [-25.936, 5.253, 16.774], [-23.178, 8.341, 16.7], [-20.064, 8.31, 16.985], [-17.686, 9.79, 15.978], [-14.926, 8.37, 16.804], [-25.964, 8.39, 16.751], [-24.51, 6.796, 18.747], [-21.745, 6.801, 18.793], [-18.88, 6.788, 18.959], [-16.067, 6.824, 18.854], [-13.302, 6.817, 18.782], [-24.504, 3.807, 18.793], [-21.72, 3.794, 18.805], [-18.851, 3.827, 18.868], [-16.142, 3.897, 18.676], [-13.356, 3.809, 18.83], [-23.102, 5.305, 20.906], [-20.297, 5.305, 20.906], [-17.492, 5.305, 20.906], [-14.687, 5.305, 20.906], [-25.907, 5.305, 20.906], [-23.102, 8.337, 20.906], [-20.297, 8.337, 20.906], [-17.492, 8.337, 20.906], [-14.687, 8.337, 20.906], [-25.907, 8.337, 20.906], [-24.505, 6.821, 22.956], [-21.7, 6.821, 22.956], [-18.895, 6.821, 22.956], [-16.09, 6.821, 22.956], [-13.285, 6.821, 22.956], [-24.505, 3.789, 22.956], [-21.7, 3.789, 22.956], [-18.895, 3.789, 22.956], [-16.09, 3.789, 22.956], [-13.285, 3.789, 22.956]]}, "structure_relaxed_by_DFT": {"cell_angstrom": [[0.0, 6.064, 0.0], [-14.025, 0.0, 0.0], [0.0, 0.0, 28.456]], "elements": ["W", "W", "W", "W", "C", "C", "C", "C", "W", "W", "W", "W", "W", "W", "W", "W", "C", "C", "C", "C", "W", "W", "W", "W", "W", "W", "W", "W", "C", "C", "C", "C", "W", "W", "W", "W", "W", "W", "W", "W", "C", "C", "C", "C", "W", "W", "W", "W", "W", "W", "W", "W", "C", "C", "C", "C", "W", "W", "W", "W", "W", "W", "W", "W", "C", "C", "C", "C", "W", "W", "W", "W", "Au", "Au", "Au", "Au", "Au", "Au", "Au", "Au", "Au", "Au", "Au", "Au", "Au", "Au", "Au", "Au", "Au", "Au", "Au", "Au", "Au", "Au", "Au", "Au", "Au", "Au", "Au", "Au", "Au", "Au", "Au", "Au", "Au", "Au", "Au", "Au", "Au", "Au", "Au", "Au"], "positions_angstrom": [[-6.372, 2.267, 5.741], [-13.385, 2.267, 5.741], [-6.339, 5.299, 5.764], [-13.352, 5.299, 5.764], [-1.356, 5.298, 5.712], [-8.369, 5.298, 5.712], [-4.879, 3.778, 5.5], [-11.891, 3.778, 5.5], [-3.344, 5.158, 6.175], [-10.357, 5.158, 6.175], [-3.362, 2.391, 6.168], [-10.374, 2.391, 6.168], [-1.201, 3.766, 7.194], [-8.213, 3.766, 7.194], [-1.197, 0.742, 7.227], [-8.21, 0.742, 7.227], [-3.292, 0.749, 7.456], [-10.305, 0.749, 7.456], [-8.389, 2.243, 5.686], [-1.377, 2.243, 5.686], [-5.376, 0.762, 7.699], [-12.389, 0.762, 7.699], [-5.358, 3.75, 7.8], [-12.371, 3.75, 7.8], [-3.115, 2.262, 8.934], [-10.128, 2.262, 8.934], [-3.112, 5.309, 8.939], [-10.125, 5.309, 8.939], [-1.658, 3.768, 9.224], [-8.67, 3.768, 9.224], [-5.175, 5.33, 9.216], [-12.188, 5.33, 9.216], [-0.227, 5.319, 9.477], [-7.24, 5.319, 9.477], [-0.185, 2.287, 9.523], [-7.198, 2.287, 9.523], [-5.036, 3.746, 10.642], [-12.053, 3.76, 10.664], [-4.99, 0.731, 10.729], [-11.994, 0.724, 10.727], [-0.071, 0.743, 10.942], [-7.089, 0.737, 10.954], [-3.578, 2.285, 11.05], [-10.59, 2.29, 11.034], [-2.158, 0.744, 11.233], [-9.176, 0.739, 11.245], [-2.12, 3.795, 11.277], [-9.138, 3.805, 11.28], [-7.024, 2.315, 12.364], [-14.004, 2.299, 12.359], [-6.962, 5.356, 12.487], [-13.941, 5.35, 12.446], [-1.992, 5.327, 12.745], [-9.027, 5.328, 12.776], [-5.548, 3.798, 12.646], [-12.55, 3.795, 12.707], [-4.094, 5.358, 12.903], [-11.115, 5.367, 12.927], [-4.01, 2.398, 13.12], [-11.03, 2.366, 13.078], [-1.784, 3.709, 14.065], [-8.841, 3.664, 14.085], [-1.886, 0.85, 14.088], [-8.963, 0.877, 14.142], [-0.395, 2.215, 14.581], [-7.417, 2.213, 14.633], [-3.907, 0.71, 14.435], [-10.971, 0.726, 14.44], [-5.927, 0.729, 14.513], [-12.953, 0.695, 14.595], [-6.032, 3.701, 14.626], [-13.088, 3.755, 14.68], [-22.997, 5.232, 16.37], [-20.183, 5.306, 16.764], [-17.488, 6.719, 16.507], [-14.908, 5.324, 16.238], [-25.925, 5.243, 16.684], [-23.215, 8.362, 16.636], [-20.087, 8.279, 16.929], [-17.643, 9.745, 16.068], [-14.966, 8.358, 16.765], [-26.01, 8.365, 16.765], [-24.499, 6.772, 18.663], [-21.75, 6.79, 18.7], [-18.88, 6.772, 18.861], [-16.048, 6.806, 18.776], [-13.288, 6.779, 18.705], [-24.502, 3.808, 18.71], [-21.721, 3.782, 18.708], [-18.861, 3.807, 18.78], [-16.13, 3.928, 18.602], [-13.35, 3.812, 18.736], [-23.1, 5.294, 20.759], [-20.295, 5.294, 20.759], [-17.49, 5.294, 20.759], [-14.685, 5.294, 20.759], [-25.905, 5.294, 20.759], [-23.1, 8.326, 20.759], [-20.295, 8.326, 20.759], [-17.49, 8.326, 20.759], [-14.685, 8.326, 20.759], [-25.905, 8.326, 20.759], [-24.502, 6.81, 22.809], [-21.698, 6.81, 22.809], [-18.892, 6.81, 22.809], [-16.087, 6.81, 22.809], [-13.282, 6.81, 22.809], [-24.502, 3.778, 22.809], [-21.698, 3.778, 22.809], [-18.892, 3.778, 22.809], [-16.087, 3.778, 22.809], [-13.282, 3.778, 22.809]]}, "work_of_adhesion_is_capped": "The calculated work to part is larger than the metal's own work of cohesion, so the work of adhesion is the latter. The work to part is the interface's, and a margin of under about 0.1 J/m² doesn't settle which would break first.", "notes_on_the_results": {"warnings": ["The first layer's atoms have moved sideways against one another by 0.6 Å in rms, so that layer has turned or rearranged under the rest of the film, and the results are for that structure. In PET-MAD this placing takes 2.51 J/m² to part, against a median of 2.47 for all 16.", "Relaxed from where they part, the two sides would give 3.31 J/m². The work to part is less, since a side lies lower when it's relaxed as it was first made."]}, "run_times": ["search of a film's placings with PET-MAD (112 atoms): 67 s on 16 vCPUs (Intel Xeon).", "r²SCAN+rVV10 relaxation of a slab, 5 runs (40 to 112 atoms): 63 to 956 s each on 16 vCPUs (AMD EPYC, Intel Xeon)."]}